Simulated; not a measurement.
{"formula": "V2PtC", "space_group": "R-3m", "property": "relaxed structure and formation energy", "method": {"name": "r²SCAN", "program": "dft", "known_error": "On alloys and other crystals with few anions or none in our tests, it missed measured formation enthalpies by 0.05 eV per atom and volumes by 1.5% on average. Its competing phases and elements may have used any of our builds. Put on one zero, their energies agreed within 0.13 meV per atom in nine of ten, but about one magnetic run in fifty ended in another state."}, "notes": ["A learned potential took the relaxation's first steps, and DFT finished it. No distortion of lower symmetry was looked for, except any that an order of spins or orbitals brings, so the crystal may be unstable against one.", "The values with spin–orbit coupling rest on a further run, with no atom moved. All the others leave it out.", "The hull is built from a list of measured and predicted phases of these elements, in the same method. Most of those were relaxed by a learned potential and then loosely by DFT, which in a few left the potential's cell as it was.", "In our tests the cohesive energies of 22 transition metals missed by 0.4 eV per atom on average, and a compound carries its elements' errors in proportion.", "The states at the Fermi level are averaged over about 0.1 eV.", "The formation energy is relative to bcc V, fcc Pt and graphite.", "Our list of phases has no other structure of this formula, so none was compared."], "structure": {"cell": {"a": 2.874, "c": 19.692}, "sites": [["V", "6c", 0, 0, 0.2227], ["Pt", "3a", 0, 0, 0], ["C", "3b", 0, 0, 0.5]], "relaxed_in": "r²SCAN", "before_relaxation": {"source": "a calculated one from the Alexandria database", "space_group": "R-3m", "cell": {"a": 2.896, "c": 19.802}, "sites": [["V", "6c", 0, 0, 0.2228], ["Pt", "3a", 0, 0, 0], ["C", "3b", 0, 0, 0.5]]}}, "values": {"formation_energy_eV_per_atom": -0.628, "energy_above_hull_meV_per_atom": 32, "cohesive_energy_eV_per_atom": 6.29, "band_gap_eV": 0.0, "states_at_fermi_level_per_eV_per_atom": 0.56, "unenhanced_sommerfeld_coefficient_mJ_per_K2_per_mol_of_atoms": 1.32, "density_g_per_cm3": 10.93, "volume_Å3_per_atom": 11.74, "magnetic_order": "none", "formation_energy_with_spin_orbit_eV_per_atom": -0.625, "band_gap_with_spin_orbit_eV": 0.0, "states_at_fermi_level_with_spin_orbit_per_eV_per_atom": 0.58, "dimensions_of_bonding": 3, "is_polar": false, "nearest_neighbours_Å": {"V–C": 1.99, "V–Pt": 2.74}, "neighbours": {"V": "3 C at 1.99 Å, 3 Pt at 2.74 Å and 9 V (3 at 2.76 and 6 at 2.87 Å)", "Pt": "6 V at 2.74 Å and 6 Pt at 2.87 Å [cuboctahedron]", "C": "6 V at 1.99 Å [CV₆ octahedron]"}, "lowest_mixture_of_other_formulas": [{"formula": "V6C5", "space_group": "P3_112", "share_of_atoms": 0.55, "formation_energy_eV_per_atom": -0.662, "structure_is_from": "the Materials Project"}, {"formula": "VPt", "space_group": "Pmma", "share_of_atoms": 0.3, "formation_energy_eV_per_atom": -0.678, "structure_is_from": "the Materials Project"}, {"formula": "VPt2", "space_group": "Immm", "share_of_atoms": 0.15, "formation_energy_eV_per_atom": -0.615, "structure_is_from": "the Materials Project"}], "energy_above_that_mixture_meV_per_atom": 32}, "notes_on_the_results": {"notes": ["Through its 3 C, V shares edges with 3 V, and corners with 9 V (V–C–V 92 to 180°). That count leaves out Pt.", "No lower state came from starting with parallel or opposed spins."]}, "run_times": {"relaxation_and_ground_state": ["The learned potential PET-OMat, first guess at the structure, which DFT may not use (4 atoms): 15 s on 4 vCPUs (AMD EPYC).", "r²SCAN single point, 11 runs: from 4 s (4 atoms, 784 k-points, light settings) to 22 s (8 atoms, 392 k-points, spin-polarised, light settings) on 4 vCPUs (AMD EPYC), summing to 1.8 min.", "r²SCAN relaxation (4 atoms, 1,024 k-points, 6 steps): 12 s on 4 vCPUs (AMD EPYC).", "r²SCAN relaxation (4 atoms, 5,488 k-points, 5 steps): 13 s on 16 vCPUs (AMD EPYC).", "r²SCAN single point with band energies (4 atoms, 968 k-points, bands at 525 k-points): 12 s on 4 vCPUs (AMD EPYC).", "r²SCAN single point with density of states (4 atoms, 3,200 k-points): 14 s on 4 vCPUs (AMD EPYC).", "r²SCAN+SOC single point with density of states (4 atoms, 3,200 k-points): 16 s on 16 vCPUs (AMD EPYC).", "Together these used 19 vCPU-minutes."]}}